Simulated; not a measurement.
{"formula": "InTiSe2", "space_group": "R3m", "property": "plasma frequency and Fermi velocity", "method": {"name": "r²SCAN", "program": "The DFT code and BoltzTraP2 26.3.1", "known_error": "In our tests on 28 metals, its plasma frequencies missed the measured ones by 13% in the median and were mostly too high, most of all in the magnets Fe and FeSn, at 1.7 and 2.6 times the measured."}, "notes": ["BoltzTraP2 interpolated the bands from 256 irreducible k-points. The sums over the Fermi surface are at 300 K, without spin–orbit coupling. The plasma frequency is Drude's, unscreened. All electrons are taken to have one mean free path λ, which isn't calculated. Correlations that make electrons heavier are left out."], "values": {"plasma_frequency_eV": 3.37, "rms_fermi_velocity_1e5_m_per_s": 4.21, "resistivity_times_mean_free_path_1e-16_ohm_m2": 19.6, "lowest_plasma_frequency_eV": 1.6, "highest_plasma_frequency_eV": 3.97, "resistivity_times_mean_free_path_along_best_axis_1e-16_ohm_m2": 14.3, "resistivity_times_mean_free_path_along_worst_axis_1e-16_ohm_m2": 76.1}, "structure": {"cell": {"a": 3.553, "c": 25.683}, "sites": [["In", "3a", 0, 0, 0], ["Ti", "3a", 0, 0, 0.1636], ["Se", "3a", 0, 0, 0.5567], ["Se", "3a", 0, 0, 0.7702]], "relaxed_in": "r²SCAN", "starting_structure": "a calculated one from the Alexandria database"}, "ground_state": {"method": "r²SCAN", "program": "dft", "energy_above_hull_meV_per_atom": 61, "magnetic_order": "none"}, "notes_on_the_results": {"notes": ["The plasma frequency is 3.97 eV in the ab plane and 1.60 along c, with a root mean square of 3.37. On their own k-mesh, these sums have 0.57 states per eV and atom at the Fermi level.", "The resistivity times λ is 14.3 × 10⁻¹⁶ Ω m² in the ab plane and 76.1 along c, with a harmonic mean of 19.6."]}, "run_times": {"this_property": ["r²SCAN single point with band energies, 3 runs (4 atoms, 578 k-points): from 12 s (bands at 111 k-points) to 35 s (bands at 320 k-points) on 4 vCPUs (Intel Xeon), summing to 64 s.", "BoltzTraP2, band interpolation and Boltzmann transport, 2 runs (4 atoms, 5 bands): 5 s (111 irreducible k-points) and 5 s (256 irreducible k-points) on 4 vCPUs (AMD EPYC).", "Together these used 4.9 vCPU-minutes."]}}